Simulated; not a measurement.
{"fragment": "Al(CH3)2", "formula": "AlC2H6", "covered_by": "Al*, 12 in the cell, or 12.8 a nm²", "face": "NiAl(110)", "about": "Part of a network of reactions for the thermal atomic layer deposition of NiAl on itself. The slab was cut from the crystal at rev-vdW-DF2's lattice (a = 2.881 Å), and is 6.2 Å thick, with its lowest 50% of atoms held and Al and Ni outermost. In rev-vdW-DF2 it had the lowest surface energy of 8 endings of 5 low-index faces that aren't polar, each in its smallest cell, at chemical potentials midway between those of the film's equilibria with its two neighbouring solids. In rev-vdW-DF2's tests of this slab with Cl, CO and an adatom, a finer k-mesh than the energies' moved an energy of adsorption by up to 0.02 eV (1.2%), a wider cell (where the site was the same) by 0.01 eV (1.1%), and more held layers by 0.04 eV (2.9%), where the percentages are of those energies' mean size.", "method": "Plane-wave PAW DFT in our DFT code. rev-vdW-DF2 made the structures and vibrations, from starts that learned potentials proposed, and r²SCAN+rVV10, optB88-vdW and RPBE are single points on those structures. optB88-vdW is close kin to rev-vdW-DF2, so their agreement shows little. RPBE has no dispersion, so it binds large fragments too weakly, to the slab and to each other. A star marks what is adsorbed. Energies are electronic, with no zero-point energy unless they say so. PET-MAD ran with D3 dispersion. The slab is Al32Ni32, with its lowest 32 atoms held, in a cell of 0.94 nm² by 25 Å, with a dipole correction. Its k-mesh is 2×2 shifted for structures and 3×3 for energies, which are extrapolated from a Gaussian smearing of 0.2 eV. Each energy had a search for lower electronic states. rev-vdW-DF2's also tested for a magnet, and the other methods have spin only where it found one. In a bond or a structure the slab's atoms are marked (s) and the layer's (l), and z is from the slab's highest atom under the layer alone. Atoms count as bonded within 1.22 times the sum of their covalent radii plus 0.1 Å, and hollows of different stacking aren't told apart. Wavenumbers are with the slab held still, so by the reduced mass the stretch of a bond to one of its atoms is too low, by up to about half where that atom is much the lighter. The layer is held still too, so the stretch of a heavy atom's bond to one of its light atoms can be several times too low. The layer serves as the surface. Its atoms stay near their places in the lowest arrangement found in which all touch the slab, and none of the slab's moves by over about 1.8 Å. Each energy is taken against that layer alone. Whatever the equation names is added to the whole layer. Whether such a layer would form, or last at a process's temperature, isn't tested here.", "the_layer_alone_in_rev-vdW-DF2": {"copies_by_their_bonds": {"Al to 2 Al and 2 Ni": 8, "Al to 2 Al": 4}, "contacts_of_bonding_length_between_copies": {"Al–Al": 24}}, "known_errors": ["Against 9 binding energies of H, O and small molecules on Ru, Rh and Ir, derived from measurements, the mean absolute error was 0.33 eV (29% of the mean size) in rev-vdW-DF2, 0.49 (43%) in r²SCAN+rVV10, 0.33 (29%) in optB88-vdW and 0.29 (25%) in RPBE. In rev-vdW-DF2, all of them were too strong. RPBE's error is mostly that of NH₃ and two alkanes, which it binds too weakly or not at all. In rev-vdW-DF2, 7 differences between them of over 0.2 eV (0.61 on average) were 25% off, and 100% had the right sign. So rev-vdW-DF2 missed our pass mark (0.2 eV and 25%, with differences under 50% off and 85% right in sign). Trends between faces are barely tested. No measured case had a halogen, a precursor or a large ligand, or was on Mo or a compound.", "In all 26 whole reactions that were checked against tabulated enthalpies (of metal halides, carbonyls and RuO₄), all four methods put the way from the gaseous precursor to the film too far uphill, by a mean 1.6 to 1.9 eV a molecule (47% to 57% of the mean size). Their spread doesn't show this error, and how it's shared among the steps is unknown.", "That check is of clean faces. Among spectators only two values were checked, water's binding among O on Ru and CO's barrier to burning among O on Rh (with 0.44 of a layer, against the measured 0.5), and the mean absolute error was 0.18 eV (20% of the mean size) in rev-vdW-DF2, 0.33 (37%) in r²SCAN+rVV10, 0.18 (21%) in optB88-vdW and 0.27 (30%) in RPBE. These are too few for a pass.", "A lower arrangement may exist. A fragment that is no step's reactant has seldom had such a start.", "Of 161 random states and tops on covered faces, a search twice as long from another seed found one lower by over 0.1 eV for 29 (18%), by 1.12 eV at most, and only a higher one for 25. It found one for 1 of the 2 that had none.", "In 14 random cases with no spin in the narrower cells, VASP's r²SCAN+rVV10 gave the saddles' heights over their two ends within 0.008 eV of this program's on average (1.0% of their mean size), and 0.04 eV at worst."], "search": "The learned potential PET-MAD relaxed 112 starts, and then 64 changes to the lowest. Another learned potential relaxed the lowest again, with more starts. DFT relaxed 5 of the proposed structures.", "reaction": "Al(solid) + 2 CH4(g) → Al(CH3)2* + H2(g)", "its_energy_eV": {"covered": {"rev-vdW-DF2": 0.74, "r²SCAN+rVV10": 0.83, "optB88-vdW": 0.55, "RPBE": 1.29, "range": "0.74 eV, 87% of their mean size (0.28 eV without RPBE)", "signs": "agree"}, "clean": {"rev-vdW-DF2": 0.21, "r²SCAN+rVV10": 0.18, "optB88-vdW": 0.07, "RPBE": 0.82}}, "rise_from_the_clean_face_eV": {"rev-vdW-DF2": 0.53, "r²SCAN+rVV10": 0.66, "optB88-vdW": 0.48, "RPBE": 0.47, "range": "0.19 eV, 36% of their mean size (0.18 eV without RPBE)", "signs": "agree"}, "in_rev-vdW-DF2": {"bonded": "Al to 2 Al", "bonded_on_the_clean_face": "Al to 2 Al and 2 Ni", "bonds_to_the_slab_Å": {"Al1–Al(l)": [2.73, 2.73]}, "own_bonds_Å": {"Al1–C2": 1.97, "C2–H3": 1.1, "C2–H4": 1.1, "C2–H5": 1.1, "Al1–C6": 1.97, "C6–H7": 1.1, "C6–H8": 1.1, "C6–H9": 1.1}, "bader_charge_e": 0.22, "bader_charges_e": {"Al1": 1.72, "C2": -0.72, "H3": -0.01, "H4": -0.01, "H5": -0.01, "C6": -0.72, "H7": -0.01, "H8": -0.01, "H9": -0.01}, "work_function_eV": {"the_layer_alone": 4.4, "with_it": 4.44}, "wavenumbers_cm-1": "38 57 66 112 116 118 133 148 210 550 577 579 625 658 714 1161 1166 1388 1388 1394 1400 2913 2915 2981 2982 3007 3008", "structure_Å": "Al1 0.00 0.00 4.36; C2 -1.38 0.98 5.37; H3 -1.93 0.28 6.03; H4 -0.90 1.73 6.02; H5 -2.12 1.50 4.74; C6 1.38 -0.98 5.37; H7 2.12 -1.50 4.74; H8 0.90 -1.73 6.02; H9 1.93 -0.28 6.03; Al(l) 0.77 1.08 1.97; Al(l) -0.76 -1.08 1.97"}, "doubts": ["Some of these results are doubtful; see the notes after them."], "notes_on_the_results": {"doubts": ["In rev-vdW-DF2 1 of 5 starts of Al(CH3)2* didn't stay as they were. The lowest of those became Al(CH3)* + CH3*, 0.05 eV below the given state, which may be short-lived."]}, "run_times": ["a search for a fragment's layers with the learned potential PET-MAD (84 atoms): 852 s on 16 vCPUs (AMD EPYC).", "anneals by molecular dynamics, and relaxations with a learned potential, and not DFT (76 atoms): 113 s on one shared H100.", "relaxations with a learned potential, and not DFT, 2 runs (76 to 85 atoms): 1 to 26 s each on one shared H100.", "rev-vdW-DF2 relaxation of a slab in our DFT code, 9 runs (76 to 85 atoms): 21 to 224 s each on 16 vCPUs (AMD EPYC, Intel Xeon).", "rev-vdW-DF2 single point on a slab in our DFT code, with a search for lower electronic states, 4 runs (76 to 85 atoms): 26 to 303 s each on 16 vCPUs (AMD EPYC, Intel Xeon).", "a search for a fragment's poses with the learned potential PET-MAD (85 atoms): 1,015 s on 16 vCPUs (Intel Xeon).", "r²SCAN+rVV10 single point on a slab in our DFT code, with a search for lower electronic states, 2 runs (76 to 85 atoms): 98 to 244 s each on 16 vCPUs (AMD EPYC, Intel Xeon).", "optB88-vdW single point on a slab in our DFT code, with a search for lower electronic states, 2 runs (76 to 85 atoms): 38 to 43 s each on 16 vCPUs (AMD EPYC, Intel Xeon).", "RPBE single point on a slab in our DFT code, with a search for lower electronic states, 2 runs (76 to 85 atoms): 23 s each on 16 vCPUs (AMD EPYC).", "rev-vdW-DF2 force constants of an adsorbate by finite differences in our DFT code, 2 runs (85 atoms): 221 to 390 s each on 16 vCPUs (AMD EPYC)."]}